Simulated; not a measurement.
{"formula": "Ba2Ge2Te5", "space_group": "Pna2_1", "property": "point defect", "of": {"defect": "Ge vacancy", "site": ["Ge", "4a", 0.0634, 0.5246, 0.3563]}, "method": {"name": "r²SCAN+rVV10 supercell at one k-point, searched from several starting structures in PBEsol, corrected for its size, and set against HSE06's band edges", "program": "VASP 6.6.1, with our DFT code for the band edges and the permittivity, and pydefect 0.10.1 for the correction"}, "notes": ["Charges from +2 to −2 were calculated, in a supercell of 72 atoms whose images lie 13.6 Å apart. There, at one mean-value k-point, away from Γ, VASP relaxed 18 defect structures with PBEsol, and then, with r²SCAN+rVV10, the best at each charge that the defect held. A relaxation stops, often at its first step in the second functional, once it is predicted to gain under 4 meV more in the first or 8 meV in the second, and that gain is counted. One that runs out of steps may have up to 50 meV left. The size correction (after Kumagai and Oba) uses a static permittivity of 13.5 to 14.6 by axis. Of two sites it is on the one that is lowest at a charge of 0, by 0.41 eV in PBEsol. Its other charges were started only there, and on another site its levels may differ.", "The remaining notes are on the crystal's structure and ground state.", "Without spin–orbit coupling, a narrow gap in r²SCAN+rVV10 of a compound of Sb, Te, Hg or Tl can be too wide as well as too narrow."], "caution": "Some of these results are doubtful; see the notes after them.", "values": {"host_band_gap_eV": 1.35, "stable_charges": [2, 0, -1, -2], "further_charges_may_be_stable": true, "transition_levels": [{"charges": "+2/0", "above_valence_band_eV": 0.43, "below_conduction_band_eV": 0.92}, {"charges": "0/-1", "above_valence_band_eV": 1.02, "below_conduction_band_eV": 0.33}, {"charges": "-1/-2", "above_valence_band_eV": 1.04, "below_conduction_band_eV": 0.31}], "formation_energy_with_fermi_level_at_valence_band_top_eV": {"+2": 0.49, "+1": 1.0, "0": 1.36, "-1": 2.38, "-2": 3.41}, "formation_energy_with_fermi_level_in_mid_gap_eV": 1.36, "growth_for_these_energies": {"favours_the_defect": "most", "chemical_potentials_from_elements_at_0_K_eV": {"Ge": -0.27}, "in_equilibrium_with": ["solid Ba₂GeTe₅ (structure by analogy)"]}, "opposite_growth": {"chemical_potentials_from_elements_at_0_K_eV": {"Ge": 0.0}, "in_equilibrium_with": ["elemental Ge"], "adds_to_formation_energy_eV": 0.27}, "unpaired_electrons": {"+2": 0, "0": 0, "-1": 1, "-2": 0}, "capture_of_a_carrier": {"charge_before": 2, "captures": "electron", "zero_phonon_line_eV": 0.84, "relaxation_energy_eV": 0.53, "mean_phonon_energy_meV": 5, "huang_rhys_factor": 97.1, "classical_barrier_to_nonradiative_capture_eV": 0.05, "emission_peak_if_radiative_eV": null, "emission_width_at_300_K_eV": null}}, "structure": {"cell": {"a": 13.426, "b": 9.211, "c": 9.993}, "sites": [["Ba", "4a", 0.1658, 0.1044, 0], ["Ba", "4a", 0.181, 0.0613, 0.4829], ["Ge", "4a", 0.0223, 0.3213, 0.6901], ["Ge", "4a", 0.0634, 0.5246, 0.3563], ["Te", "4a", 0.0044, 0.9545, 0.2382], ["Te", "4a", 0.0551, 0.6774, 0.9483], ["Te", "4a", 0.0811, 0.7013, 0.5549], ["Te", "4a", 0.2116, 0.3766, 0.2624], ["Te", "4a", 0.2151, 0.3441, 0.7178]], "relaxed_in": "r²SCAN+rVV10", "starting_structure": "a calculated one from the Materials Project"}, "ground_state": {"method": "r²SCAN+rVV10", "program": "our DFT code", "energy_above_hull_meV_per_atom": 0, "magnetic_order": "none"}, "notes_on_the_results": {"notes": ["Aligned by the mean electrostatic potential, HSE06's valence-band top lies 0.24 eV below r²SCAN+rVV10's, and its conduction-band bottom 0.14 eV above r²SCAN+rVV10's, whose gap is 0.96 eV with the supercell's settings. These values leave out spin–orbit coupling, which narrows the ground state's gap by 0.04 eV. Unless it is said below, a deep level stays put while those edges move, so its depth changes by that edge's shift.", "The level (+2/0) takes more than one electron at once, but there the charge +1 lies 0.08 eV higher, so near that a negative U isn't shown.", "At a charge of 0, one Te atom nearby moves 1.9 Å towards the site, and then has 2 Ge at 2.75 to 3.07 Å and 2 Te at 2.81 Å. At a charge of −1, with one unpaired electron and 75% of the atoms' spin on three Te and one Ge, one Te atom nearby moves 1.0 Å towards the site, and then has 1 Ge at 2.72 Å and 1 Te at 2.81 Å, and 4 atoms have between them formed 1 Ge–Te bond of 2.80 Å and 1 Te–Te bond of 2.81 Å. At a charge of +2, one Te atom nearby moves 2.0 Å towards the site, and then has 1 Ge at 2.69 Å and 3 Te at 2.79 to 3.15 Å, and 6 atoms have between them formed 2 Ge–Te bonds of 2.70 Å and 3 Te–Te bonds of 2.79 to 3.15 Å. At a charge of −2, one Te atom nearby moves 1.0 Å towards the site, and then has 1 Ge at 2.69 Å and 1 Te at 2.81 Å.", "At a charge of +2 the defect can capture an electron from the conduction-band bottom, which frees 0.84 eV. The atoms then move, by 17.6 amu^½ Å in mass-weighted distance, and give 0.53 eV to phonons, so the emission peaks at 0.31 eV. Of that relaxation, 0.07 eV is the correction for the cell's size, mostly for the ions' polarisation beyond it. The motion and its forces are only those within the cell. By the forces that set off that motion, the phonons' mean energy is 5 meV, and so the Huang–Rhys factor is 97. That makes the band 0.13 eV wide at half its height in the cold, and 0.39 eV at 300 K. The two states' parabolas cross 0.05 eV up, which is the classical barrier to capture without light. Any error in HSE06's gap passes into these energies. This capture is at the level (+2/+1), 0.51 eV above the valence-band top and 0.84 eV below the conduction-band bottom. That isn't among the levels above, since the state at a charge of +1 misses being stable by 0.08 eV where it comes nearest. In that state, with one unpaired electron and 39% of the atoms' spin on one Ge and one Te, one Te atom nearby moves 2.0 Å, into the empty site, and then has 2 Ge at 2.78 to 3.25 Å and 2 Te at 2.81 Å. Stiff modes rule the phonons' mean energy, so the Huang–Rhys factor is a lower bound. By these energies so much of what the capture frees goes to phonons that it would hardly give light, so its peak and width are only for information. In our tests in GaN, this method's emission peaks were 0.15 to 0.9 eV too low.", "Two or more of the vacancy's holes can bond the anions around it in many ways, and the search began from few of those. In our tests on cations' vacancies a wider one lowered some states by over 1 eV, and changed the stable charges of 25 of 38, mostly by adding a positive one low in the gap. So at the charges that hold that many holes the energy may be too high, and a stable charge or a level may be missing or wrong. A separate search, for the crystal's doping limits, found this defect lower, with a formation energy at the valence-band top of 1.96 eV at a charge of −1 and 3.01 eV at −2, though perhaps on another site. So a stable charge or a level may be missing or wrong here.", "The charge −1 is stable by only 0.01 eV, which is within this method's error, so it may not be stable at all. Only the nearest neighbours are listed, so longer bonds may be left out."], "on_the_method": {"known_error": "This sort of defect wasn't checked systematically, but donors' levels deeper than 0.1 eV were 0.4 eV from measured ones on average, and anion vacancies' 0.6 eV; formation energies were 0.5 eV off for Schottky and Frenkel pairs, nearly all in halides, and a like calculation of neutral oxygen vacancies was 0.8 eV off."}}, "run_times": {"this_property": ["Our DFT code, r²SCAN single point (36 atoms, 8 k-points): 46 s on 4 vCPUs (AMD EPYC).", "Our DFT code, r²SCAN single point (36 atoms, 36 k-points): 34 s on 16 vCPUs (AMD EPYC).", "Our DFT code, r²SCAN single point with band energies, 4 runs (36 atoms, 8 k-points): from 39 s (bands at 14 k-points) to 1.8 min (bands at 53 k-points) on 16 vCPUs (AMD EPYC), summing to 4.3 min.", "Our DFT code, HSE06 single point with band energies (36 atoms, 4 k-points, bands at 3 k-points): 6.3 min on 32 vCPUs (Intel Xeon).", "Our DFT code, r²SCAN single point with band energies (36 atoms, 24 k-points, bands at 4 k-points): 44 s on 16 vCPUs (Intel Xeon).", "Our DFT code, r²SCAN DFPT Γ-point phonons, permittivity and Born charges with their ground state (36 atoms, 24 k-points, further k-points of its own for the field's response): 23 min on 16 vCPUs (Intel Xeon).", "pydefect, finite-size charge corrections, 19 runs: 2 to 6 s each on 4 vCPUs, summing to 47 s.", "Its runs, timed or not, include those on the perfect crystal, and any on an element, but not those behind its hull of competing phases."]}}